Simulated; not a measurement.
{"formula": "CH4AgClN2S", "space_group": "Pbca", "property": "effective masses", "method": {"name": "r²SCAN+rVV10 without spin–orbit coupling or phonons, as the bare bands' conductivity masses, averaged over each edge's carriers at 300 K", "program": "The DFT code and BoltzTraP2 26.3.1", "known_error": "In our tests against HSE06 with spin–orbit coupling, r²SCAN's mean masses were 8% off for the electrons of 12 semiconductors and 13% off for the holes of nine, which were mostly too light."}, "notes": ["The layers lie in the ac plane.", "A carrier's mass is the harmonic mean over directions.", "The distance to the next band is the least at one k-point, among the states within 0.1 eV of the edge.", "Coordinates of k are in the reciprocal axes of the conventional cell.", "The remaining notes are on the crystal's structure and ground state.", "r²SCAN+rVV10 puts Cu's and Ag's filled d levels too high, so such a compound's gap is typically 0.6 to 1.1 eV too narrow, and can close."], "structure": {"cell": {"a": 6.839, "b": 16.751, "c": 8.497}, "sites": [["Ag", "8c", 0.157, 0.2092, 0.1728], ["C", "8c", 0.1635, 0.6162, 0.8341], ["N", "8c", 0.1521, 0.5983, 0.6821], ["N", "8c", 0.15, 0.5582, 0.9386], ["H", "8c", 0.1027, 0.5432, 0.6495], ["H", "8c", 0.1494, 0.5007, 0.9011], ["H", "8c", 0.1471, 0.642, 0.6007], ["H", "8c", 0.1571, 0.57, 0.0558], ["S", "8c", 0.1941, 0.7141, 0.8953], ["Cl", "8c", 0.0514, 0.581, 0.3124]], "relaxed_in": "r²SCAN+rVV10", "starting_structure": "a measured one from the Crystallography Open Database"}, "values": {"electron_mass_mₑ": 1.0, "electron_masses_by_direction_mₑ": {"along c": 0.65, "along b": 0.79, "along a": 13}, "electron_mass_within_layers_mₑ": 1.2, "electron_density_of_states_mass_mₑ": 1.5, "effective_density_of_conduction_states_at_300_K_per_cm3": 4.8e+19, "conduction_bottom_at": "Γ", "distance_to_the_next_conduction_band_eV": 0.0, "hole_mass_mₑ": 2.5, "hole_masses_by_direction_mₑ": {"along c": 1.4, "along a": 2.2, "along b": 30}, "hole_mass_within_layers_mₑ": 1.7, "hole_density_of_states_mass_mₑ": 4.7, "effective_density_of_valence_states_at_300_K_per_cm3": 2.6e+20, "valence_top_at": "near k = (0, 0, 0.17)", "distance_to_the_next_valence_band_eV": 0.0}, "ground_state": {"method": "r²SCAN+rVV10", "program": "dft", "energy_above_hull_meV_per_atom": 77, "magnetic_order": "none"}, "run_times": {"this_property": ["r²SCAN+rVV10 single point with band energies, 7 runs (80 atoms, 12 k-points): from 12 s (bands at 1 k-point) to 3.4 min (bands at 320 k-points) on 16 vCPUs, summing to 13 min.", "BoltzTraP2, band interpolation and Boltzmann transport (80 atoms, 14 bands, 496 irreducible k-points): 8 s on 4 vCPUs (AMD EPYC).", "Together these used 3.6 vCPU-hours."]}}